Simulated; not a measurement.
{"series": "The resistance that guests add to the Σ13 (320)[001] symmetric tilt boundary of Cu (fcc)", "what_changes": "the guest", "about": "These values are gathered from the members' own records, and the series may have further members that aren't given here. A pair of members is compared in the methods that have both. The methods disagree on it if two put it in opposite orders, each by more than any stated margin, and it's otherwise too close to tell if one is within that margin. Signs are counted likewise. A percentage is null where the mean size is within the margin. Agreement between methods doesn't show that they're right.", "quantities": [{"quantity": "the added specific resistance at 1.45 guests per nm², in fΩ m²", "methods_and_checks": [{"for": ["Ag", "Al", "B", "C", "Cl", "H", "Mg", "N", "Ni", "O", "P", "S", "Si", "Ta", "Ti", "Zn"], "about": "Landauer transmission from plane-wave DFT, in r²SCAN, PBEsol and LAK (the meta-GGA of Lebeda, Aschebrock and Kümmel), across one flat, ordered boundary that r²SCAN relaxed from potentials' proposals. The resistance leaves out the perfect crystals' ballistic one. We found no usable measurement of what a known amount of an impurity adds to a boundary's resistance. On elemental metals' clean boundaries this method missed its lab check, as in earlier studies, since real polycrystals resisted up to several times as much. The guests are an ordered array, relaxed from the lowest site that a dilute search found."}, {"for": ["Co", "Mn", "Ru"], "about": "The resistance leaves out the perfect crystals' ballistic one. We found no usable measurement of what a known amount of an impurity adds to a boundary's resistance. On elemental metals' clean boundaries this method missed its lab check, as in earlier studies, since real polycrystals resisted up to several times as much. The guests are an ordered array, relaxed from the lowest site that a dilute search found."}], "members": [{"member": "Ag", "note": "The clean boundary has 0.117 fΩ m² in r²SCAN. In r²SCAN and PBEsol and LAK this cell or the clean one lacks the second, refined self-consistent run, so their difference is less sure.", "r²SCAN": 0.019, "PBEsol": 0.017, "LAK": 0.021}, {"member": "Al", "note": "The clean boundary has 0.117 fΩ m² in r²SCAN. In r²SCAN and PBEsol and LAK this cell or the clean one lacks the second, refined self-consistent run, so their difference is less sure.", "r²SCAN": -0.001, "PBEsol": -0.001, "LAK": 0.002}, {"member": "B", "note": "The clean boundary has 0.117 fΩ m² in r²SCAN. In r²SCAN and PBEsol and LAK this cell or the clean one lacks the second, refined self-consistent run, so their difference is less sure.", "r²SCAN": 0.059, "PBEsol": 0.057, "LAK": 0.063}, {"member": "C", "note": "The clean boundary has 0.117 fΩ m² in r²SCAN. In r²SCAN and PBEsol and LAK this cell or the clean one lacks the second, refined self-consistent run, so their difference is less sure.", "r²SCAN": 0.184, "PBEsol": 0.179, "LAK": 0.192}, {"member": "Cl", "note": "The clean boundary has 0.117 fΩ m² in r²SCAN. In r²SCAN and PBEsol and LAK this cell or the clean one lacks the second, refined self-consistent run, so their difference is less sure.", "r²SCAN": 0.227, "PBEsol": 0.223, "LAK": 0.231}, {"member": "Co", "r²SCAN": 0.016, "PBEsol": 0.115, "LDA": 0.118}, {"member": "H", "note": "The clean boundary has 0.117 fΩ m² in r²SCAN. In r²SCAN and PBEsol and LAK this cell or the clean one lacks the second, refined self-consistent run, so their difference is less sure.", "r²SCAN": 0.019, "PBEsol": 0.015, "LAK": 0.022}, {"member": "Mg", "note": "The clean boundary has 0.117 fΩ m² in r²SCAN. In r²SCAN and PBEsol and LAK this cell or the clean one lacks the second, refined self-consistent run, so their difference is less sure.", "r²SCAN": 0.015, "PBEsol": 0.015, "LAK": 0.013}, {"member": "Mn", "r²SCAN": 0.038, "PBEsol": 0.06, "LDA": 0.068}, {"member": "N", "note": "The clean boundary has 0.117 fΩ m² in r²SCAN. In r²SCAN and PBEsol and LAK this cell or the clean one lacks the second, refined self-consistent run, so their difference is less sure.", "r²SCAN": 0.234, "PBEsol": 0.231, "LAK": 0.237}, {"member": "Ni", "note": "The clean boundary has 0.117 fΩ m² in r²SCAN. In r²SCAN the guest hardly binds to this boundary, if at all, so it wouldn't gather there. Its site lies 3.4 Å from the plane, inside a grain. In r²SCAN and PBEsol and LAK this cell or the clean one lacks the second, refined self-consistent run, so their difference is less sure.", "r²SCAN": 0.023, "PBEsol": 0.022, "LAK": 0.023}, {"member": "O", "note": "The clean boundary has 0.117 fΩ m² in r²SCAN. In r²SCAN and PBEsol and LAK this cell or the clean one lacks the second, refined self-consistent run, so their difference is less sure.", "r²SCAN": 0.164, "PBEsol": 0.163, "LAK": 0.166}, {"member": "P", "note": "The clean boundary has 0.117 fΩ m² in r²SCAN. In r²SCAN and PBEsol and LAK this cell or the clean one lacks the second, refined self-consistent run, so their difference is less sure.", "r²SCAN": 0.164, "PBEsol": 0.159, "LAK": 0.171}, {"member": "Ru", "r²SCAN": 0.172, "PBEsol": 0.179, "LDA": 0.179}, {"member": "S", "note": "The clean boundary has 0.117 fΩ m² in r²SCAN. In r²SCAN and PBEsol and LAK this cell or the clean one lacks the second, refined self-consistent run, so their difference is less sure.", "r²SCAN": 0.214, "PBEsol": 0.209, "LAK": 0.219}, {"member": "Si", "note": "The clean boundary has 0.117 fΩ m² in r²SCAN. In r²SCAN and PBEsol and LAK this cell or the clean one lacks the second, refined self-consistent run, so their difference is less sure.", "r²SCAN": 0.072, "PBEsol": 0.067, "LAK": 0.079}, {"member": "Ta", "note": "The clean boundary has 0.117 fΩ m² in r²SCAN. In r²SCAN and PBEsol and LAK this cell or the clean one lacks the second, refined self-consistent run, so their difference is less sure.", "r²SCAN": 0.296, "PBEsol": 0.302, "LAK": 0.294}, {"member": "Ti", "note": "The clean boundary has 0.117 fΩ m² in r²SCAN. In r²SCAN and PBEsol and LAK this cell or the clean one lacks the second, refined self-consistent run, so their difference is less sure.", "r²SCAN": 0.227, "PBEsol": 0.232, "LAK": 0.224}, {"member": "Zn", "note": "The clean boundary has 0.117 fΩ m² in r²SCAN. In r²SCAN and PBEsol and LAK this cell or the clean one lacks the second, refined self-consistent run, so their difference is less sure.", "r²SCAN": -0.007, "PBEsol": -0.006, "LAK": -0.006}], "agreement": {"margin": 0.0035, "PBEsol against r²SCAN": {"on_each_member's_sign": {"agree": 18, "disagree": 0, "too_close_to_tell": 1}, "on_each_pair's_order": {"agree": 156, "disagree": 4, "too_close_to_tell": 11}, "mean_difference": 0.00542, "mean_absolute_difference_as_percent_of_the_mean_size": 8.2, "mean_absolute_difference_in_changes_between_members_as_percent_of_their_mean_size": 14.1}, "LAK against r²SCAN": {"on_each_member's_sign": {"agree": 15, "disagree": 0, "too_close_to_tell": 1}, "on_each_pair's_order": {"agree": 115, "disagree": 0, "too_close_to_tell": 5}, "mean_difference": 0.00263, "mean_absolute_difference_as_percent_of_the_mean_size": 2.9, "mean_absolute_difference_in_changes_between_members_as_percent_of_their_mean_size": 3.2}, "LDA against r²SCAN": {"on_each_member's_sign": {"agree": 3, "disagree": 0}, "on_each_pair's_order": {"agree": 2, "disagree": 1}, "mean_difference": 0.0463, "mean_absolute_difference_as_percent_of_the_mean_size": 61.5, "mean_absolute_difference_in_changes_between_members_as_percent_of_their_mean_size": 60.9}}}, {"quantity": "the added specific resistance at 4.34 guests per nm², in fΩ m²", "methods_and_checks": [{"for": ["Ag", "Al", "B", "C", "Cl", "H", "Mg", "N", "Ni", "O", "P", "S", "Si", "Ta", "Ti", "Zn"], "about": "Landauer transmission from plane-wave DFT, in r²SCAN, PBEsol and LAK (the meta-GGA of Lebeda, Aschebrock and Kümmel), across one flat, ordered boundary that r²SCAN relaxed from potentials' proposals. The resistance leaves out the perfect crystals' ballistic one. We found no usable measurement of what a known amount of an impurity adds to a boundary's resistance. On elemental metals' clean boundaries this method missed its lab check, as in earlier studies, since real polycrystals resisted up to several times as much. The guests are an ordered array, relaxed from the lowest site that a dilute search found."}, {"for": ["Co", "Mn", "Ru"], "about": "The resistance leaves out the perfect crystals' ballistic one. We found no usable measurement of what a known amount of an impurity adds to a boundary's resistance. On elemental metals' clean boundaries this method missed its lab check, as in earlier studies, since real polycrystals resisted up to several times as much. The guests are an ordered array, relaxed from the lowest site that a dilute search found."}], "members": [{"member": "Ag", "note": "The clean boundary has 0.117 fΩ m² in r²SCAN. In r²SCAN and PBEsol and LAK this cell or the clean one lacks the second, refined self-consistent run, so their difference is less sure.", "r²SCAN": 0.056, "PBEsol": 0.052, "LAK": 0.062}, {"member": "Al", "note": "The clean boundary has 0.117 fΩ m² in r²SCAN. In r²SCAN and PBEsol and LAK this cell or the clean one lacks the second, refined self-consistent run, so their difference is less sure.", "r²SCAN": 0.053, "PBEsol": 0.048, "LAK": 0.063}, {"member": "B", "note": "The clean boundary has 0.117 fΩ m² in r²SCAN. In r²SCAN and PBEsol and LAK this cell or the clean one lacks the second, refined self-consistent run, so their difference is less sure.", "r²SCAN": 0.206, "PBEsol": 0.203, "LAK": 0.217}, {"member": "C", "note": "The clean boundary has 0.117 fΩ m² in r²SCAN. In r²SCAN and PBEsol and LAK this cell or the clean one lacks the second, refined self-consistent run, so their difference is less sure.", "r²SCAN": 0.522, "PBEsol": 0.51, "LAK": 0.554}, {"member": "Cl", "note": "The clean boundary has 0.117 fΩ m² in r²SCAN. From its start at the searched site the grains slid by 0.5 Å, and neighbours' distances changed by up to 0.9 Å. So the boundary has changed its form, and the added resistance includes that. In r²SCAN and PBEsol and LAK this cell or the clean one lacks the second, refined self-consistent run, so their difference is less sure.", "r²SCAN": 0.811, "PBEsol": 0.754, "LAK": 0.844}, {"member": "Co", "r²SCAN": 0.04, "PBEsol": 0.354, "LDA": 0.29}, {"member": "H", "note": "The clean boundary has 0.117 fΩ m² in r²SCAN. In r²SCAN and PBEsol and LAK this cell or the clean one lacks the second, refined self-consistent run, so their difference is less sure.", "r²SCAN": 0.076, "PBEsol": 0.068, "LAK": 0.081}, {"member": "Mg", "note": "The clean boundary has 0.117 fΩ m² in r²SCAN. In r²SCAN and PBEsol and LAK this cell or the clean one lacks the second, refined self-consistent run, so their difference is less sure.", "r²SCAN": 0.044, "PBEsol": 0.045, "LAK": 0.038}, {"member": "Mn", "r²SCAN": 0.102, "PBEsol": 0.153, "LDA": 0.167}, {"member": "N", "note": "The clean boundary has 0.117 fΩ m² in r²SCAN. In r²SCAN and PBEsol and LAK this cell or the clean one lacks the second, refined self-consistent run, so their difference is less sure.", "r²SCAN": 0.634, "PBEsol": 0.61, "LAK": 0.657}, {"member": "Ni", "note": "The clean boundary has 0.117 fΩ m² in r²SCAN. In r²SCAN the guest hardly binds to this boundary, if at all, so it wouldn't gather there. Its site lies 3.4 Å from the plane, inside a grain. In r²SCAN and PBEsol and LAK this cell or the clean one lacks the second, refined self-consistent run, so their difference is less sure.", "r²SCAN": 0.072, "PBEsol": 0.071, "LAK": 0.073}, {"member": "O", "note": "The clean boundary has 0.117 fΩ m² in r²SCAN. From its start at the searched site the grains slid by 0.4 Å, and neighbours' distances changed by up to 0.8 Å. So the boundary has changed its form, and the added resistance includes that. In r²SCAN and PBEsol and LAK this cell or the clean one lacks the second, refined self-consistent run, so their difference is less sure.", "r²SCAN": 0.622, "PBEsol": 0.598, "LAK": 0.638}, {"member": "P", "note": "The clean boundary has 0.117 fΩ m² in r²SCAN. From its start at the searched site the grains slid by 0.4 Å, and neighbours' distances changed by up to 0.2 Å. So the boundary has changed its form, and the added resistance includes that. In r²SCAN and PBEsol and LAK this cell or the clean one lacks the second, refined self-consistent run, so their difference is less sure.", "r²SCAN": 0.413, "PBEsol": 0.395, "LAK": 0.441}, {"member": "Ru", "r²SCAN": 0.443, "PBEsol": 0.468, "LDA": 0.469}, {"member": "S", "note": "The clean boundary has 0.117 fΩ m² in r²SCAN. From its start at the searched site the grains slid by 0.2 Å, and neighbours' distances changed by up to 0.6 Å. So the boundary has changed its form, and the added resistance includes that. In r²SCAN and PBEsol and LAK this cell or the clean one lacks the second, refined self-consistent run, so their difference is less sure.", "r²SCAN": 0.589, "PBEsol": 0.543, "LAK": 0.629}, {"member": "Si", "note": "The clean boundary has 0.117 fΩ m² in r²SCAN. In r²SCAN and PBEsol and LAK this cell or the clean one lacks the second, refined self-consistent run, so their difference is less sure.", "r²SCAN": 0.214, "PBEsol": 0.2, "LAK": 0.232}, {"member": "Ta", "note": "The clean boundary has 0.117 fΩ m² in r²SCAN. In r²SCAN and PBEsol and LAK this cell or the clean one lacks the second, refined self-consistent run, so their difference is less sure.", "r²SCAN": 0.747, "PBEsol": 0.755, "LAK": 0.739}, {"member": "Ti", "note": "The clean boundary has 0.117 fΩ m² in r²SCAN. In r²SCAN and PBEsol and LAK this cell or the clean one lacks the second, refined self-consistent run, so their difference is less sure.", "r²SCAN": 0.557, "PBEsol": 0.574, "LAK": 0.55}, {"member": "Zn", "note": "The clean boundary has 0.117 fΩ m² in r²SCAN. In r²SCAN and PBEsol and LAK this cell or the clean one lacks the second, refined self-consistent run, so their difference is less sure.", "r²SCAN": -0.005, "PBEsol": -0.004, "LAK": -0.004}], "agreement": {"margin": 0.0035, "PBEsol against r²SCAN": {"on_each_member's_sign": {"agree": 19, "disagree": 0}, "on_each_pair's_order": {"agree": 157, "disagree": 9, "too_close_to_tell": 5}, "mean_difference": 0.0106, "mean_absolute_difference_as_percent_of_the_mean_size": 10.2, "mean_absolute_difference_in_changes_between_members_as_percent_of_their_mean_size": 18.1}, "LAK against r²SCAN": {"on_each_member's_sign": {"agree": 16, "disagree": 0}, "on_each_pair's_order": {"agree": 118, "disagree": 1, "too_close_to_tell": 1}, "mean_difference": 0.0127, "mean_absolute_difference_as_percent_of_the_mean_size": 4.4, "mean_absolute_difference_in_changes_between_members_as_percent_of_their_mean_size": 5.4}, "LDA against r²SCAN": {"on_each_member's_sign": {"agree": 3, "disagree": 0}, "on_each_pair's_order": {"agree": 2, "disagree": 1}, "mean_difference": 0.114, "mean_absolute_difference_as_percent_of_the_mean_size": 58.3, "mean_absolute_difference_in_changes_between_members_as_percent_of_their_mean_size": 55.6}}}]}